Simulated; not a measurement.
{"formula": "Nd3Si2O8Cl", "space_group": "Pnma", "property": "band gap", "method": {"name": "HSE06, without phonons or spin–orbit coupling", "program": "our DFT code", "known_error": "In our tests on crystals other than halides to which it gave 4 to 6 eV, HSE06 missed 14 measured band gaps by 0.4 eV on average, nearly always too narrow, and 28 edges of absorption by as much, either way."}, "notes": ["Real 4f levels can lie within the gap, and absorb light below it.", "Coordinates of k are in the reciprocal axes of the conventional cell.", "The remaining notes are on the crystal's structure and ground state.", "Nd is calculated as trivalent, with its 4f electrons held in the core, so their moment and levels are left out. Its PAW file is pslibrary's, regenerated with an added f projector that was set by agreement with VASP."], "structure": {"cell": {"a": 7.132, "b": 18.228, "c": 6.329}, "sites": [["Nd", "4c", 0.1939, 0.25, 0.1182], ["Nd", "8d", 0.0232, 0.5912, 0.3739], ["Si", "8d", 0.0321, 0.6, 0.8785], ["O", "8d", 0.0172, 0.5313, 0.7178], ["O", "8d", 0.0448, 0.6736, 0.724], ["O", "8d", 0.152, 0.1185, 0.9726], ["O", "8d", 0.2022, 0.5954, 0.0465], ["Cl", "4c", 0.4425, 0.25, 0.7583]], "relaxed_in": "r²SCAN", "starting_structure": "a measured one from the Crystallography Open Database"}, "values": {"band_gap_eV": 5.94, "gap_type": "indirect", "valence_top_at": "zone-boundary point k = (0, 0.5, 0.5)", "conduction_bottom_at": "Γ", "least_direct_gap_eV": 6.06, "least_direct_gap_at": "zone-boundary point k = (0, 0.5, 0.5)"}, "ground_state": {"method": "r²SCAN", "program": "our DFT code", "energy_above_hull_meV_per_atom": 0, "band_gap_eV": 4.88, "magnetic_order_without_4f_moments": "none"}, "run_times": {"this_property": ["Our DFT code, HSE06 single point with band energies (56 atoms, 9 k-points, bands at 7 k-points): 8.1 min on 32 vCPUs (AMD EPYC)."]}}